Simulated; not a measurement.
{"formula": "YTa3O9", "space_group": "P1", "property": "electric field gradients and quadrupole couplings", "method": {"name": "r²SCAN", "program": "dft", "known_error": "In our tests on 74 crystals, 83 quadrupole couplings of various elements lay typically 10% from the measured ones, and within 25% four times in five, though small ones can be far off."}, "notes": ["The gradients are for atoms at rest. Vzz is the tensor's principal value of largest size. A coupling is the size of eQVzz/h, for the isotope's tabulated quadrupole moment Q (Stone, IAEA, INDC(NDS)-0833, 2021). A site's number counts its element's sites in the structure's order.", "Spin–orbit coupling is left out, which can move the gradients at and beside Ta. In our tests it moved some heavy elements' by next to nothing, and Bi's in Bi₂Se₃ by over half.", "The remaining notes are on the crystal's structure and ground state.", "In a wide-gap oxide of Ti, V, Nb, Ta, Mo or W, the gap in r²SCAN is typically 0 to 15% below the measured edge of absorption, by our tests."], "caution": "Some of these results are doubtful; see the notes after them.", "values": {"sites": {"Y1": {"Vzz_1e21_V_per_m2": -3.21, "asymmetry": 0.56}, "Y2": {"Vzz_1e21_V_per_m2": 3.75, "asymmetry": 0.84}, "Ta1": {"Vzz_1e21_V_per_m2": 17.3, "asymmetry": 0.37, "isotope": "181Ta", "quadrupole_coupling_size_MHz": 1325, "highest_NQR_line_MHz": 280}, "Ta2": {"Vzz_1e21_V_per_m2": 17.5, "asymmetry": 0.61, "isotope": "181Ta", "quadrupole_coupling_size_MHz": 1341, "highest_NQR_line_MHz": 276}, "Ta3": {"Vzz_1e21_V_per_m2": -13.9, "asymmetry": 0.72, "isotope": "181Ta", "quadrupole_coupling_size_MHz": 1064, "highest_NQR_line_MHz": 216}, "Ta4": {"Vzz_1e21_V_per_m2": -16.1, "asymmetry": 0.52, "isotope": "181Ta", "quadrupole_coupling_size_MHz": 1235, "highest_NQR_line_MHz": 257}, "Ta5": {"Vzz_1e21_V_per_m2": -7.95, "asymmetry": 0.78, "isotope": "181Ta", "quadrupole_coupling_size_MHz": 609, "highest_NQR_line_MHz": 122}, "Ta6": {"Vzz_1e21_V_per_m2": -9.09, "asymmetry": 0.91, "isotope": "181Ta", "quadrupole_coupling_size_MHz": 696, "highest_NQR_line_MHz": 136}, "O1": {"Vzz_1e21_V_per_m2": -1.22, "asymmetry": 0.85, "Vzz_axis": "at 70° to its shortest bond (to Ta)", "isotope": "17O", "quadrupole_coupling_size_MHz": 0.756, "highest_NQR_line_MHz": 0.205}, "O2": {"Vzz_1e21_V_per_m2": 2.91, "asymmetry": 0.33, "Vzz_axis": "at 19° to its shortest bond (to Ta)", "isotope": "17O", "quadrupole_coupling_size_MHz": 1.8, "highest_NQR_line_MHz": 0.529}, "O3": {"Vzz_1e21_V_per_m2": -2.74, "asymmetry": 0.95, "Vzz_axis": "at 87° to its shortest bond (to Ta)", "isotope": "17O", "quadrupole_coupling_size_MHz": 1.7, "highest_NQR_line_MHz": 0.453}, "O4": {"Vzz_1e21_V_per_m2": -3.85, "asymmetry": 0.49, "Vzz_axis": "at 86° to its shortest bond (to Ta)", "isotope": "17O", "quadrupole_coupling_size_MHz": 2.38, "highest_NQR_line_MHz": 0.685}, "O5": {"Vzz_1e21_V_per_m2": 3.03, "asymmetry": 0.26, "Vzz_axis": "at 17° to its shortest bond (to Ta)", "isotope": "17O", "quadrupole_coupling_size_MHz": 1.88, "highest_NQR_line_MHz": 0.556}, "O6": {"Vzz_1e21_V_per_m2": 3.36, "asymmetry": 0.81, "Vzz_axis": "towards a neighbouring Ta", "isotope": "17O", "quadrupole_coupling_size_MHz": 2.08, "highest_NQR_line_MHz": 0.568}, "O7": {"Vzz_1e21_V_per_m2": 1.53, "asymmetry": 0.72, "Vzz_axis": "towards a neighbouring Ta", "isotope": "17O", "quadrupole_coupling_size_MHz": 0.947, "highest_NQR_line_MHz": 0.262}, "O8": {"Vzz_1e21_V_per_m2": -3.35, "asymmetry": 0.8, "Vzz_axis": "at 84° to its shortest bond (to Ta)", "isotope": "17O", "quadrupole_coupling_size_MHz": 2.07, "highest_NQR_line_MHz": 0.567}, "O9": {"Vzz_1e21_V_per_m2": 2.24, "asymmetry": 0.88, "Vzz_axis": "towards a neighbouring Ta", "isotope": "17O", "quadrupole_coupling_size_MHz": 1.38, "highest_NQR_line_MHz": 0.373}, "O10": {"Vzz_1e21_V_per_m2": -2.94, "asymmetry": 0.79, "Vzz_axis": "at 87° to its shortest bond (to Ta)", "isotope": "17O", "quadrupole_coupling_size_MHz": 1.82, "highest_NQR_line_MHz": 0.499}, "O11": {"Vzz_1e21_V_per_m2": 3.11, "asymmetry": 0.64, "Vzz_axis": "towards a neighbouring Ta", "isotope": "17O", "quadrupole_coupling_size_MHz": 1.93, "highest_NQR_line_MHz": 0.541}, "O12": {"Vzz_1e21_V_per_m2": 2.46, "asymmetry": 0.91, "Vzz_axis": "towards a neighbouring Ta", "isotope": "17O", "quadrupole_coupling_size_MHz": 1.52, "highest_NQR_line_MHz": 0.408}, "O13": {"Vzz_1e21_V_per_m2": -1.55, "asymmetry": 0.68, "Vzz_axis": "at 82° to its shortest bond (to Ta)", "isotope": "17O", "quadrupole_coupling_size_MHz": 0.956, "highest_NQR_line_MHz": 0.267}, "O14": {"Vzz_1e21_V_per_m2": -2.85, "asymmetry": 0.88, "Vzz_axis": "at 88° to its shortest bond (to Ta)", "isotope": "17O", "quadrupole_coupling_size_MHz": 1.76, "highest_NQR_line_MHz": 0.475}, "O15": {"Vzz_1e21_V_per_m2": -2.88, "asymmetry": 0.89, "Vzz_axis": "at 89° to its shortest bond (to Ta)", "isotope": "17O", "quadrupole_coupling_size_MHz": 1.79, "highest_NQR_line_MHz": 0.48}, "O16": {"Vzz_1e21_V_per_m2": -2.62, "asymmetry": 0.82, "Vzz_axis": "along c", "isotope": "17O", "quadrupole_coupling_size_MHz": 1.62, "highest_NQR_line_MHz": 0.442}, "O17": {"Vzz_1e21_V_per_m2": -3.21, "asymmetry": 0.83, "Vzz_axis": "at 84° to its shortest bond (to Ta)", "isotope": "17O", "quadrupole_coupling_size_MHz": 1.99, "highest_NQR_line_MHz": 0.541}, "O18": {"Vzz_1e21_V_per_m2": -2.67, "asymmetry": 0.75, "Vzz_axis": "at 86° to its shortest bond (to Ta)", "isotope": "17O", "quadrupole_coupling_size_MHz": 1.65, "highest_NQR_line_MHz": 0.455}}}, "structure": {"cell": {"a": 5.415, "b": 8.718, "c": 8.772, "alpha": 66.35, "beta": 72.02, "gamma": 72.33}, "sites": [["Y", "1a", 0, 0, 0], ["Y", "1a", 0.3315, 0.3256, 0.0008], ["Ta", "1a", 0.0809, 0.6015, 0.2539], ["Ta", "1a", 0.2448, 0.77, 0.7521], ["Ta", "1a", 0.4, 0.9308, 0.2701], ["Ta", "1a", 0.5833, 0.1103, 0.737], ["Ta", "1a", 0.7252, 0.2799, 0.2524], ["Ta", "1a", 0.8971, 0.452, 0.741], ["O", "1a", 0.011, 0.5223, 0.5004], ["O", "1a", 0.0637, 0.1196, 0.1872], ["O", "1a", 0.1182, 0.5656, 0.7926], ["O", "1a", 0.1219, 0.7132, 0.0014], ["O", "1a", 0.1896, 0.2438, 0.8113], ["O", "1a", 0.2336, 0.8036, 0.2113], ["O", "1a", 0.2676, 0.8567, 0.5075], ["O", "1a", 0.3841, 0.9445, 0.7834], ["O", "1a", 0.4327, 0.4721, 0.2425], ["O", "1a", 0.4975, 0.1366, 0.2618], ["O", "1a", 0.5501, 0.0528, 0.0021], ["O", "1a", 0.5971, 0.6412, 0.7435], ["O", "1a", 0.6628, 0.1905, 0.4962], ["O", "1a", 0.6677, 0.3165, 0.741], ["O", "1a", 0.7405, 0.3536, 0.999], ["O", "1a", 0.7431, 0.7902, 0.2576], ["O", "1a", 0.9167, 0.9646, 0.7592], ["O", "1a", 0.9763, 0.425, 0.2169]], "relaxed_in": "r²SCAN", "starting_structure": "a calculated one from the Alexandria database"}, "ground_state": {"method": "r²SCAN", "program": "dft", "energy_above_hull_meV_per_atom": 46, "magnetic_order": "none"}, "notes_on_the_results": {"notes": ["By Löwdin's projections, O4's p orbital along the axis of Vzz holds 1.71 electrons, and the two across it 1.63 each on average; O6's p orbital along the axis of Vzz holds 1.59 electrons, and the two across it 1.68 each on average; O8's p orbital along the axis of Vzz holds 1.70 electrons, and the two across it 1.63 each on average. These counts move charge from anions to cations, so they compare only between sites with like neighbours, and to about 0.03 electron. In our tests an imbalance of under 0.2 electron followed the gradient poorly.", "Where the asymmetry is near 1, Vzz's sign and axis say little.", "The remaining notes are on the crystal's structure and ground state.", "Another structure of this formula, one from the Materials Project in space group P2_1/m, lies 45 meV per atom below the crystal."]}, "run_times": {"this_property": ["r²SCAN single point with electric field gradients (26 atoms, 120 k-points): 31 s on 16 vCPUs (AMD EPYC).", "r²SCAN single point (26 atoms, 120 k-points): 40 s on 16 vCPUs (AMD EPYC).", "Together these used 19 vCPU-minutes."]}}